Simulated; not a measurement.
{"material": "Pb(001) on Al-ended Ti₂AlN(0001) (211 MAX structure)", "family": "metal films on conducting carbides and nitrides", "design": {"metal": "Pb(001)", "substrate": "Ti2AlN(0001):Al"}, "interface": "Pb(001) on Al-ended Ti₂AlN(0001) (211 MAX structure)", "metal_structure": "fcc", "model": "A clean film on a clean face, at 0 K. It is strained to a common cell with at least six of its atoms to a layer, and never to a smaller one or a multiple of that, even where the two lattices match, so it usually meets the face at many different sites. The work of adhesion is the work to part them, or twice the metal's surface energy if that is less. The contact angle follows from it by the Young–Dupré equation.", "method": "r²SCAN+rVV10 with PAW at 450 eV, in the DFT code. The learned potential PET-MAD searched for the face's reconstruction and the film's placing, and DFT relaxed the lowest that it found, with the ceramic's lower half held and the film's outer layers rigid. There is no dipole correction. Each material's crystal and surface energy, and an insulator's band edges, were calculated once beforehand, and aren't among this design's timed runs.", "check_against_measurements": {"summary": "The work of adhesion was compared with published wetting, mostly read at second hand (Samsonov 1980, Xiao 1996, Nicholas 1998, Frage 2002, and others). Nearly all is of liquid drops, whose works were divided by 0.78, the median ratio of the liquids' measured tensions to the calculated surface energies. Only six pairs on these crystals were scored, too few for a verdict. Changes between Ag, Cu, Co and Ni on TiN were 0.89 J/m² off, against 1.68 for predicting none. The one change of substrate was 2.7 J/m² off, against a single doubtful angle for Co on ZrN, so the least change is supported only for a change of metal. On TiN and TiC, Ag, Cu, Co and Sn came out 0.5 to 1.2 J/m² too high. Pairs that reacted in the laboratory or were disputed were left out, though some are allowed here, such as Co on TiC. The angle was not scored, and the height is unchecked. Those six are all on the rock salt structure. Two that were found later, Cu on Mo₂C and Ag on Ti₂SnC, were missed by 0.1 and 0.2 J/m². The second was calculated to wet fully, so its value is just twice silver's surface energy. The other structures are unchecked, as are films of Sb, Bi and compounds.", "properties": {"work of adhesion": {"bar": "missed, with an error in a change of 1.30 J/m² where at most 0.45 was allowed, on 4 independent changes where 8 were needed", "least_change_taken_as_resolved": "1.5 J/m²"}}}, "warnings": ["This face's ending names its highest atoms, or an ionic crystal's highest cation, which needn't make up its whole outer plane."], "work_of_adhesion_J_per_m2": 0.93, "work_to_part_J_per_m2": 1.3, "work_to_part_before_sides_relax_J_per_m2": 1.44, "work_to_part_by_PET_MAD_J_per_m2": 0.92, "given_back_as_sides_relax_J_per_m2": {"film": 0.13, "ceramic": 0.01}, "contact_angle_degrees": 0, "metal_surface_energy_J_per_m2": 0.47, "ceramic_surface_energy_mean_of_both_faces_J_per_m2": 2.55, "first_layer_above_highest_ceramic_atom_angstrom": 2.56, "first_layer_to_nearest_ceramic_atom": {"Pb–Al": {"least_angstrom": 2.92, "mean_angstrom": 2.94, "film_atoms": 7, "film_atoms_near_the_least": 7, "near_means_within_angstrom": 0.35}, "Pb–Ti": {"least_angstrom": 4.71, "mean_angstrom": 4.86, "film_atoms": 7, "film_atoms_near_the_least": 6, "near_means_within_angstrom": 0.35}, "Pb–N": {"least_angstrom": 6.03, "mean_angstrom": 6.04, "film_atoms": 7, "film_atoms_near_the_least": 7, "near_means_within_angstrom": 0.35}}, "in_the_top_angstrom_of_a_cell_of_the_bare_face": "1 Al", "area_angstrom2": 84.1, "film_principal_strains": [0.0387, -0.0576], "angle_as_laid_between_film_shortest_in_plane_bond_and_face_shortest_repeat_degrees": 12.2, "k_mesh": [5, 2, 1], "crystals": ["Ti₂AlN is indexed in P63/mmc, with a = 2.971 Å, c = 13.601 Å, as DFT relaxed it. It started from the Materials Project's entry mp-4978, which PET-MAD relaxed first."], "structure_relaxed_by_PET_MAD": {"cell_angstrom": [[4.456, 2.573, 0.0], [-10.398, 12.864, 0.0], [0.0, 0.0, 32.736]], "elements": ["Al", "Al", "Al", "Al", "Al", "Al", "Al", "Al", "Al", "Al", "Al", "Ti", "Ti", "Ti", "Ti", "Ti", "Ti", "Ti", "Ti", "Ti", "Ti", "Ti", "N", "N", "N", "N", "N", "N", "N", "N", "N", "N", "N", "Ti", "Ti", "Ti", "Ti", "Ti", "Ti", "Ti", "Ti", "Ti", "Ti", "Ti", "Al", "Al", "Al", "Al", "Al", "Al", "Al", "Al", "Al", "Al", "Al", "Ti", "Ti", "Ti", "Ti", "Ti", "Ti", "Ti", "Ti", "Ti", "Ti", "Ti", "N", "N", "N", "N", "N", "N", "N", "N", "N", "N", "N", "Ti", "Ti", "Ti", "Ti", "Ti", "Ti", "Ti", "Ti", "Ti", "Ti", "Ti", "Pb", "Pb", "Pb", "Pb", "Pb", "Pb", "Pb", "Pb", "Pb", "Pb", "Pb", "Pb", "Pb", "Pb", "Pb", "Pb", "Pb", "Pb", "Pb", "Pb", "Pb", "Pb", "Pb", "Pb", "Pb", "Pb", "Pb", "Pb"], "positions_angstrom": [[-7.462, 11.129, 16.8], [-5.901, 8.553, 16.803], [-4.469, 11.118, 16.811], [-4.46, 6.048, 16.805], [-2.939, 8.6, 16.795], [1.454, 5.977, 16.802], [-1.52, 5.999, 16.81], [3.012, 3.427, 16.797], [0.022, 3.396, 16.809], [-5.964, 13.748, 16.811], [1.498, 0.899, 16.799], [-5.944, 12.008, 14.607], [-4.458, 9.436, 14.624], [-7.429, 9.432, 14.615], [-2.972, 6.861, 14.622], [-1.485, 9.435, 14.624], [-1.487, 4.286, 14.608], [-0.004, 6.862, 14.614], [-0.001, 1.717, 14.625], [1.484, 4.287, 14.62], [-8.916, 12.009, 14.618], [2.971, 1.714, 14.625], [-7.431, 12.865, 13.435], [-5.944, 10.29, 13.436], [-4.458, 12.864, 13.438], [-4.456, 7.72, 13.435], [-2.972, 10.29, 13.435], [-2.974, 5.145, 13.437], [-1.488, 7.72, 13.435], [-1.487, 2.571, 13.435], [-0.002, 5.145, 13.438], [-0.002, 0.001, 13.435], [1.485, 2.572, 13.435], [-7.431, 11.146, 12.267], [-5.943, 8.574, 12.267], [-4.458, 11.146, 12.267], [-4.458, 6.001, 12.267], [-2.972, 8.574, 12.268], [1.482, 6.0, 12.267], [-1.488, 6.001, 12.267], [2.97, 3.428, 12.268], [-0.002, 3.428, 12.267], [-5.944, 13.72, 12.267], [1.484, 0.856, 12.267], [-5.942, 12.007, 10.035], [-4.456, 9.434, 10.035], [-7.427, 9.434, 10.035], [-2.971, 6.861, 10.035], [-1.485, 9.434, 10.035], [-1.485, 4.288, 10.035], [0.0, 6.861, 10.035], [0.0, 1.715, 10.035], [1.486, 4.288, 10.035], [-8.913, 12.007, 10.035], [2.971, 1.715, 10.035], [-7.429, 11.151, 7.791], [-5.944, 8.578, 7.791], [-4.458, 11.151, 7.791], [-4.458, 6.005, 7.791], [-2.973, 8.578, 7.791], [1.484, 6.005, 7.791], [-1.487, 6.005, 7.791], [2.969, 3.432, 7.791], [-0.002, 3.432, 7.791], [-5.944, 13.724, 7.791], [1.484, 0.859, 7.791], [-7.43, 12.866, 6.629], [-5.944, 10.294, 6.629], [-4.459, 12.866, 6.629], [-4.459, 7.721, 6.629], [-2.973, 10.294, 6.629], [-2.973, 5.148, 6.629], [-1.488, 7.721, 6.629], [-1.488, 2.575, 6.629], [-0.002, 5.148, 6.629], [4.454, 2.575, 6.629], [1.483, 2.575, 6.629], [-5.944, 12.009, 5.5], [-4.458, 9.436, 5.5], [-7.429, 9.436, 5.5], [-2.973, 6.863, 5.5], [-1.487, 9.436, 5.5], [-1.487, 4.29, 5.5], [-0.002, 6.863, 5.5], [-0.002, 1.717, 5.5], [1.484, 4.29, 5.5], [-8.915, 12.009, 5.5], [2.969, 1.717, 5.5], [-2.878, 11.297, 19.408], [0.507, 10.499, 19.475], [-5.187, 15.261, 19.451], [-1.762, 14.571, 19.354], [-7.511, 19.383, 19.357], [-4.163, 18.615, 19.465], [-6.432, 22.623, 19.39], [-0.676, 12.506, 22.078], [-1.759, 9.19, 22.058], [-3.024, 16.549, 22.073], [-4.061, 13.252, 22.076], [-5.336, 20.602, 22.076], [-6.422, 17.279, 22.068], [-8.74, 21.336, 22.078], [-2.926, 11.22, 24.759], [0.469, 10.485, 24.759], [-5.26, 15.263, 24.759], [-1.865, 14.528, 24.759], [-7.594, 19.306, 24.759], [-4.199, 18.571, 24.759], [-6.534, 22.614, 24.759], [-0.698, 12.507, 27.236], [-1.759, 9.199, 27.236], [-3.032, 16.55, 27.236], [-4.093, 13.242, 27.236], [-5.366, 20.593, 27.236], [-6.427, 17.285, 27.236], [-8.762, 21.328, 27.236]]}, "structure_relaxed_by_DFT": {"cell_angstrom": [[4.456, 2.573, 0.0], [-10.398, 12.864, 0.0], [0.0, 0.0, 32.736]], "elements": ["Al", "Al", "Al", "Al", "Al", "Al", "Al", "Al", "Al", "Al", "Al", "Ti", "Ti", "Ti", "Ti", "Ti", "Ti", "Ti", "Ti", "Ti", "Ti", "Ti", "N", "N", "N", "N", "N", "N", "N", "N", "N", "N", "N", "Ti", "Ti", "Ti", "Ti", "Ti", "Ti", "Ti", "Ti", "Ti", "Ti", "Ti", "Al", "Al", "Al", "Al", "Al", "Al", "Al", "Al", "Al", "Al", "Al", "Ti", "Ti", "Ti", "Ti", "Ti", "Ti", "Ti", "Ti", "Ti", "Ti", "Ti", "N", "N", "N", "N", "N", "N", "N", "N", "N", "N", "N", "Ti", "Ti", "Ti", "Ti", "Ti", "Ti", "Ti", "Ti", "Ti", "Ti", "Ti", "Pb", "Pb", "Pb", "Pb", "Pb", "Pb", "Pb", "Pb", "Pb", "Pb", "Pb", "Pb", "Pb", "Pb", "Pb", "Pb", "Pb", "Pb", "Pb", "Pb", "Pb", "Pb", "Pb", "Pb", "Pb", "Pb", "Pb", "Pb"], "positions_angstrom": [[-7.468, 11.125, 16.8], [-5.902, 8.558, 16.818], [-4.469, 11.129, 16.816], [-4.459, 6.046, 16.815], [-2.935, 8.599, 16.821], [1.441, 5.988, 16.803], [-1.517, 5.993, 16.812], [3.01, 3.439, 16.823], [0.026, 3.403, 16.82], [-5.958, 13.749, 16.82], [1.505, 0.889, 16.823], [-5.944, 12.008, 14.595], [-4.456, 9.435, 14.619], [-7.427, 9.431, 14.605], [-2.971, 6.861, 14.617], [-1.486, 9.434, 14.616], [-1.486, 4.286, 14.597], [-0.004, 6.864, 14.6], [-0.0, 1.715, 14.619], [1.486, 4.288, 14.614], [-8.914, 12.008, 14.611], [2.971, 1.715, 14.621], [-7.429, 12.867, 13.435], [-5.941, 10.291, 13.435], [-4.456, 12.866, 13.435], [-4.458, 7.719, 13.437], [-2.972, 10.29, 13.435], [-2.972, 5.147, 13.435], [-1.488, 7.72, 13.434], [-1.485, 2.571, 13.435], [0.0, 5.146, 13.435], [-0.002, 0.0, 13.437], [1.484, 2.572, 13.438], [-7.43, 11.148, 12.265], [-5.942, 8.577, 12.269], [-4.458, 11.149, 12.266], [-4.456, 6.004, 12.268], [-2.972, 8.577, 12.27], [1.483, 6.002, 12.265], [-1.488, 6.003, 12.264], [2.971, 3.431, 12.271], [-0.0, 3.431, 12.268], [-5.942, 13.723, 12.267], [1.486, 0.858, 12.27], [-5.942, 12.007, 10.035], [-4.456, 9.434, 10.035], [-7.427, 9.434, 10.035], [-2.971, 6.861, 10.035], [-1.485, 9.434, 10.035], [-1.485, 4.288, 10.035], [0.0, 6.861, 10.035], [0.0, 1.715, 10.035], [1.486, 4.288, 10.035], [-8.913, 12.007, 10.035], [2.971, 1.715, 10.035], [-7.429, 11.151, 7.791], [-5.944, 8.578, 7.791], [-4.458, 11.151, 7.791], [-4.458, 6.005, 7.791], [-2.973, 8.578, 7.791], [1.484, 6.005, 7.791], [-1.487, 6.005, 7.791], [2.969, 3.432, 7.791], [-0.002, 3.432, 7.791], [-5.944, 13.724, 7.791], [1.484, 0.859, 7.791], [-7.43, 12.866, 6.629], [-5.944, 10.294, 6.629], [-4.459, 12.866, 6.629], [-4.459, 7.721, 6.629], [-2.973, 10.294, 6.629], [-2.973, 5.148, 6.629], [-1.488, 7.721, 6.629], [-1.488, 2.575, 6.629], [-0.002, 5.148, 6.629], [4.454, 2.575, 6.629], [1.483, 2.575, 6.629], [-5.944, 12.009, 5.5], [-4.458, 9.436, 5.5], [-7.429, 9.436, 5.5], [-2.973, 6.863, 5.5], [-1.487, 9.436, 5.5], [-1.487, 4.29, 5.5], [-0.002, 6.863, 5.5], [-0.002, 1.717, 5.5], [1.484, 4.29, 5.5], [-8.915, 12.009, 5.5], [2.969, 1.717, 5.5], [-2.91, 11.27, 19.385], [0.446, 10.48, 19.455], [-5.264, 15.267, 19.444], [-1.763, 14.554, 19.294], [-7.527, 19.387, 19.302], [-4.21, 18.546, 19.45], [-6.442, 22.6, 19.352], [-0.673, 12.496, 21.998], [-1.74, 9.205, 22.038], [-3.025, 16.558, 22.036], [-4.094, 13.248, 21.951], [-5.353, 20.578, 21.952], [-6.414, 17.29, 22.035], [-8.761, 21.352, 21.991], [-2.913, 11.225, 24.626], [0.482, 10.49, 24.626], [-5.248, 15.268, 24.626], [-1.852, 14.533, 24.626], [-7.582, 19.311, 24.626], [-4.187, 18.576, 24.626], [-6.521, 22.619, 24.626], [-0.685, 12.511, 27.103], [-1.746, 9.203, 27.103], [-3.02, 16.554, 27.103], [-4.081, 13.246, 27.103], [-5.354, 20.597, 27.103], [-6.415, 17.289, 27.103], [-8.749, 21.332, 27.103]]}, "work_of_adhesion_is_capped": "The calculated work to part is larger than the metal's own work of cohesion, so the work of adhesion is the latter. The work to part is the interface's, and a margin of under about 0.1 J/m² doesn't settle which would break first.", "run_times": ["search of a film's placings with PET-MAD (116 atoms): 55 s on 16 vCPUs (AMD EPYC).", "r²SCAN+rVV10 relaxation of a slab, 5 runs (28 to 116 atoms): 30 to 214 s each on 16 vCPUs (AMD EPYC, Intel Xeon)."]}